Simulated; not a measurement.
{"series": "The electrode's outermost W site at interface 1, in a stack of orthorhombic Hf₀.₅Zr₀.₅O₂ between W(001) electrodes, by what takes it", "what_changes": "what takes it", "about": "These values are gathered from the members' own records, and the series may have further members that aren't given here. A pair of members is compared in the methods that have both. The methods disagree on it if two put it in opposite orders, each by more than any stated margin, and it's otherwise too close to tell if one is within that margin. Signs are counted likewise. A percentage is null where the mean size is within the margin. Agreement between methods doesn't show that they're right.", "quantities": [{"quantity": "the formation energy at the electrode's Fermi level, with atoms from their elements, in eV", "methods_and_checks": ["Plane-wave PAW DFT, with waves that fade out about a cutoff of 510 eV and end at 561, a shifted 2×2×1 k-mesh and 0.2 eV of Gaussian smearing, extrapolated to none. The meta-GGA r²SCAN relaxed all the atoms, and so did the screened hybrid HSE06 for a defect that was put over 3.5 Å into the oxide. The other values, with the meta-GGA LAK's and the GGA PBEsol's, are single points on r²SCAN's structures. Each functional's last run had a search for lower electronic states, and a free spin unless a note says otherwise. A hybrid gives the oxide the widest gap of these, and is the least suited to the metal. Against 10 measured barriers for electrons, in stacks with stoichiometric interfaces, HSE06 was 1.34 eV off on average (42% of their size), mostly too low. That failed our check, as it did no better between like cases than predicting no change. Against 8 measured barriers for electrons, in stacks with oxidised interfaces, HSE06 was 0.80 eV off on average (25% of their size), mostly too low. That failed our check, as it did no better between like cases than predicting no change. A defect's shift of the barrier had the measured sign in 9 of 9 cases in HSE06, as a median over sites, though 7 of those medians were under 0.1 eV. No formation energy or size of a shift was checked. The cell is neutral, so any charge on the defect comes from the electrodes, whose Fermi level sets it. Every value is for this cell's 7.5 × 10¹³ defects per cm², with no correction to a lone defect. Inside the oxide that density favours smaller charges, lowers a positive defect's levels and raises a negative one's. No value has vibrations or temperature. At interface 2 the electrode has drawn O outwards, so that the oxide's outer layers there are rebuilt and have O vacancies of their own. The site lies in the electrode's outer plane at interface 1, where W71 had eight W and two Hf."], "members": [{"member": "Al", "note": "The barrier's shift is this form's, and not the defect's in general. In r²SCAN another form is 0.08 eV higher, and at this cell's density shifts it by +0.02 eV instead of −0.09. In r²SCAN and PBEsol the oxide's inner atoms hold a little charge at the Fermi level, in the tails of the electrode's states or in states of their own.", "HSE06": -1.13, "LAK": -0.97, "r²SCAN": -1.03, "PBEsol": -0.9}, {"member": "a vacancy", "note": "In r²SCAN Hf95 has left its own site and taken the W's, so the values include that move, and the vacancy is no longer at the place given. In PBEsol the oxide's inner atoms hold a little charge at the Fermi level, in the tails of the electrode's states or in states of their own. In LAK the spins of far atoms differ from the clean stack's, which adds noise to that energy.", "HSE06": 0.76, "LAK": 0.66, "r²SCAN": 0.78, "PBEsol": 0.75}], "agreement": {"margin": 0.05, "all methods": {"on_each_member's_sign": {"agree": 2, "disagree": 0}, "on_each_pair's_order": {"agree": 1, "disagree": 0}}, "LAK against HSE06": {"on_each_member's_sign": {"agree": 2, "disagree": 0}, "on_each_pair's_order": {"agree": 1, "disagree": 0}, "mean_difference": 0.03, "mean_absolute_difference_as_percent_of_the_mean_size": 13.8, "mean_absolute_difference_in_changes_between_members_as_percent_of_their_mean_size": 13.8}, "r²SCAN against HSE06": {"on_each_member's_sign": {"agree": 2, "disagree": 0}, "on_each_pair's_order": {"agree": 1, "disagree": 0}, "mean_difference": 0.06, "mean_absolute_difference_as_percent_of_the_mean_size": 6.3, "mean_absolute_difference_in_changes_between_members_as_percent_of_their_mean_size": 4.2}, "PBEsol against HSE06": {"on_each_member's_sign": {"agree": 2, "disagree": 0}, "on_each_pair's_order": {"agree": 1, "disagree": 0}, "mean_difference": 0.11, "mean_absolute_difference_as_percent_of_the_mean_size": 12.7, "mean_absolute_difference_in_changes_between_members_as_percent_of_their_mean_size": 12.7}}}, {"quantity": "the shift of the electron barrier at the nearer interface, in eV", "methods_and_checks": ["Plane-wave PAW DFT, with waves that fade out about a cutoff of 510 eV and end at 561, a shifted 2×2×1 k-mesh and 0.2 eV of Gaussian smearing, extrapolated to none. The meta-GGA r²SCAN relaxed all the atoms, and so did the screened hybrid HSE06 for a defect that was put over 3.5 Å into the oxide. The other values, with the meta-GGA LAK's and the GGA PBEsol's, are single points on r²SCAN's structures. Each functional's last run had a search for lower electronic states, and a free spin unless a note says otherwise. A hybrid gives the oxide the widest gap of these, and is the least suited to the metal. Against 10 measured barriers for electrons, in stacks with stoichiometric interfaces, HSE06 was 1.34 eV off on average (42% of their size), mostly too low. That failed our check, as it did no better between like cases than predicting no change. Against 8 measured barriers for electrons, in stacks with oxidised interfaces, HSE06 was 0.80 eV off on average (25% of their size), mostly too low. That failed our check, as it did no better between like cases than predicting no change. A defect's shift of the barrier had the measured sign in 9 of 9 cases in HSE06, as a median over sites, though 7 of those medians were under 0.1 eV. No formation energy or size of a shift was checked. The cell is neutral, so any charge on the defect comes from the electrodes, whose Fermi level sets it. Every value is for this cell's 7.5 × 10¹³ defects per cm², with no correction to a lone defect. Inside the oxide that density favours smaller charges, lowers a positive defect's levels and raises a negative one's. No value has vibrations or temperature. At interface 2 the electrode has drawn O outwards, so that the oxide's outer layers there are rebuilt and have O vacancies of their own. The site lies in the electrode's outer plane at interface 1, where W71 had eight W and two Hf."], "members": [{"member": "Al", "note": "The barrier's shift is this form's, and not the defect's in general. In r²SCAN another form is 0.08 eV higher, and at this cell's density shifts it by +0.02 eV instead of −0.09. In r²SCAN and PBEsol the oxide's inner atoms hold a little charge at the Fermi level, in the tails of the electrode's states or in states of their own.", "HSE06": -0.11, "LAK": -0.11, "r²SCAN": -0.09, "PBEsol": -0.08}, {"member": "a vacancy", "note": "In r²SCAN Hf95 has left its own site and taken the W's, so the values include that move, and the vacancy is no longer at the place given. In PBEsol the oxide's inner atoms hold a little charge at the Fermi level, in the tails of the electrode's states or in states of their own. In LAK the spins of far atoms differ from the clean stack's, which adds noise to that energy.", "HSE06": 0.29, "LAK": 0.27, "r²SCAN": 0.27, "PBEsol": 0.25}], "agreement": {"margin": 0.02, "all methods": {"on_each_member's_sign": {"agree": 2, "disagree": 0}, "on_each_pair's_order": {"agree": 1, "disagree": 0}}, "LAK against HSE06": {"on_each_member's_sign": {"agree": 2, "disagree": 0}, "on_each_pair's_order": {"agree": 1, "disagree": 0}, "mean_difference": -0.01, "mean_absolute_difference_as_percent_of_the_mean_size": 5.0, "mean_absolute_difference_in_changes_between_members_as_percent_of_their_mean_size": 5.0}, "r²SCAN against HSE06": {"on_each_member's_sign": {"agree": 2, "disagree": 0}, "on_each_pair's_order": {"agree": 1, "disagree": 0}, "mean_difference": 0.0, "mean_absolute_difference_as_percent_of_the_mean_size": 10.0, "mean_absolute_difference_in_changes_between_members_as_percent_of_their_mean_size": 10.0}, "PBEsol against HSE06": {"on_each_member's_sign": {"agree": 2, "disagree": 0}, "on_each_pair's_order": {"agree": 1, "disagree": 0}, "mean_difference": -0.005, "mean_absolute_difference_as_percent_of_the_mean_size": 17.5, "mean_absolute_difference_in_changes_between_members_as_percent_of_their_mean_size": 17.5}}}]}